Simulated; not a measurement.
{"formula": "V12ZnSn3", "space_group": "Pmmm", "property": "relaxed structure and formation energy", "method": {"name": "r²SCAN", "program": "dft", "known_error": "On magnetic metals in our tests, it missed measured formation enthalpies by 0.08 eV per atom and volumes by 2% on average. Its competing phases and elements may have used any of our builds. Put on one zero, their energies agreed within 0.13 meV per atom in nine of ten, but about one magnetic run in fifty ended in another state."}, "notes": ["A learned potential took the relaxation's first steps, and DFT finished it. No distortion of lower symmetry was looked for, except any that an order of spins or orbitals brings, so the crystal may be unstable against one.", "The values with spin–orbit coupling rest on a further run, with no atom moved and the spins started along c. All the others leave it out.", "The hull is built from a list of measured and predicted phases of these elements, in the same method. Most of those were relaxed by a learned potential and then loosely by DFT, which in a few left the potential's cell as it was.", "In our tests the cohesive energies of 22 transition metals missed by 0.4 eV per atom on average, and a compound carries its elements' errors in proportion.", "The states at the Fermi level are averaged over about 0.1 eV.", "A label such as V1 counts that element's sites, in the structure's order.", "The formation energy is relative to bcc V, hcp Zn and grey Sn.", "Our list of phases has no other structure of this formula, so none was compared.", "r²SCAN puts grey tin, the reference for Sn, about 0.1 eV per atom too far below white tin, the metal (against the real difference in Mehl et al., arXiv:2010.07168). So a metal's formation energy can be about 0.1 eV too high for each Sn atom, as our fit to measured intermetallics also finds, with a wide scatter. That changes its energy above the hull only where elemental Sn is a competing phase.", "r²SCAN can give a metal moments that are too large, or that the real one lacks, and can choose the wrong order."], "caution": "Some of these results are doubtful; see the notes after them.", "structure": {"cell": {"a": 4.981, "b": 4.973, "c": 9.952}, "sites": [["V", "2m", 0, 0.2595, 0], ["V", "2n", 0, 0.2481, 0.5], ["V", "2s", 0.5, 0, 0.1206], ["V", "2s", 0.5, 0, 0.3731], ["V", "4x", 0.2537, 0.5, 0.2414], ["Zn", "1f", 0.5, 0.5, 0], ["Sn", "1h", 0.5, 0.5, 0.5], ["Sn", "2q", 0, 0, 0.2489]], "relaxed_in": "r²SCAN", "before_relaxation": {"source": "a calculated one from the Alexandria database", "space_group": "Pmmm", "cell": {"a": 4.935, "b": 4.94, "c": 9.755}, "sites": [["V", "2m", 0, 0.2676, 0], ["V", "2n", 0, 0.2485, 0.5], ["V", "2s", 0.5, 0, 0.1169], ["V", "2s", 0.5, 0, 0.37], ["V", "4x", 0.2496, 0.5, 0.2418], ["Zn", "1f", 0.5, 0.5, 0], ["Sn", "1h", 0.5, 0.5, 0.5], ["Sn", "2q", 0, 0, 0.2489]]}}, "values": {"formation_energy_eV_per_atom": -0.101, "energy_above_hull_meV_per_atom": 21, "cohesive_energy_eV_per_atom": 4.31, "band_gap_eV": 0.0, "states_at_fermi_level_per_eV_per_atom": 0.54, "unenhanced_sommerfeld_coefficient_mJ_per_K2_per_mol_of_atoms": 1.28, "density_g_per_cm3": 6.96, "volume_Å3_per_atom": 15.41, "magnetic_order": "antiferromagnetic", "kind_of_order_is_decided_in_this_method": true, "net_moment_μB_per_formula_unit": 0.0, "formation_energy_with_spin_orbit_eV_per_atom": -0.101, "band_gap_with_spin_orbit_eV": 0.0, "states_at_fermi_level_with_spin_orbit_per_eV_per_atom": 0.54, "dimensions_of_bonding": 3, "is_polar": false, "nearest_neighbours_Å": {"V–V": 2.39, "V–Zn": 2.7, "V–Sn": 2.78}, "neighbours": {"V1 and V3": "10 V (2 at 2.39 to 2.58 and 8 at 2.97 to 3.05 Å), 2 Zn at 2.76 Å and 2 Sn at 2.79 to 2.80 Å", "V2 and V4": "10 V (2 at 2.47 to 2.53 and 8 at 3.05 to 3.13 Å) and 4 Sn at 2.78 to 2.79 Å", "V5": "10 V (2 at 2.45 to 2.53 and 8 at 2.97 to 3.13 Å), 1 Zn at 2.70 Å and 3 Sn (2 at 2.79 and 1 at 2.85 Å)", "Zn": "12 V (4 at 2.70 and 8 at 2.76 Å) [icosahedron]", "Sn1 and Sn2": "12 V at 2.78 to 2.85 Å [icosahedron]"}, "lowest_mixture_of_other_formulas": [{"formula": "V3Sn", "space_group": "Pm-3n", "share_of_atoms": 0.75, "formation_energy_eV_per_atom": -0.147, "structure_is_from": "the Materials Project"}, {"formula": "V2Zn", "space_group": "Fmmm", "share_of_atoms": 0.188, "formation_energy_eV_per_atom": -0.064, "structure_is_from": "Alexandria"}, {"formula": "V", "share_of_atoms": 0.062}], "energy_above_that_mixture_meV_per_atom": 21}, "notes_on_the_results": {"notes": ["In its magnetic order, a distortion strains the crystal by up to 0.6% and shifts atoms by up to 0.06 Å, which is averaged out in the structure that is given."]}, "run_times": {"relaxation_and_ground_state": ["The learned potential PET-OMat, first guess at the structure, which DFT may not use (16 atoms): 7 s on 4 vCPUs (AMD EPYC).", "r²SCAN single point, 2 runs (16 atoms): 31 s (180 k-points, light settings) and 61 s (48 k-points, spin-polarised) on 4 vCPUs (Intel Xeon).", "r²SCAN single point, 73 runs (spin-polarised): from 9 s to 3.0 min (both of those: 16 atoms, 180 k-points, light settings) on 16 vCPUs, summing to 53 min.", "r²SCAN relaxation, 4 runs (16 atoms, 180 k-points, spin-polarised): from 40 s to 3.7 min (both of those: 6 steps) on 16 vCPUs, summing to 7.8 min.", "r²SCAN single point, 3 runs (16 atoms, spin-polarised): from 1.8 min to 3.6 min (both of those: 180 k-points, light settings) on 16 vCPUs, summing to 7.2 min.", "r²SCAN single point, with its SCF unconverged (16 atoms, 48 k-points, spin-polarised): 6.8 min on 4 vCPUs (Intel Xeon).", "r²SCAN single point with band energies (16 atoms, 360 k-points, bands at 478 k-points, spin-polarised): 5.3 min on 16 vCPUs (Intel Xeon).", "r²SCAN single point with density of states (16 atoms, 64 k-points, 512-point k-mesh for the density of states, spin-polarised): 37 s on 16 vCPUs (AMD EPYC).", "r²SCAN+SOC single point with density of states (16 atoms, 64 k-points, 512-point k-mesh for the density of states): 2.8 min on 16 vCPUs (AMD EPYC).", "Together these used 21 vCPU-hours."]}}